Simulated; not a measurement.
{"formula": "Ca2Zn2In", "space_group": "Cmmm", "property": "orbital make-up of the electronic states", "method": {"name": "r²SCAN, with Löwdin's projections of the states", "program": "our DFT code", "known_error": "In our tests on 61 crystals, our DFT code and VASP agreed within 0.05 eV on a centre and 1 point on a share nine times in ten, but another choice of orbitals often changes a share by 10 to 60% of itself, and typically moves a centre by 0.1 eV, or by 0.3 for an early metal's d and 0.7 for a metal's p."}, "notes": ["Our DFT code projects the states on free atoms' orbitals, made orthogonal by Löwdin's method, and our own script averages over energy, so counts and shares are approximate.", "A shell's centre is the mean energy of the middle 80% of its filled states, over all its element's atoms, and its marks are the means around their 10% and 90% points. Its count includes its share of the bonds, so a formally empty shell has one too.", "In our tests against measurement (in arXiv:1505.05245 and arXiv:2007.11150), r²SCAN put the d states of Zn and Cd 1.6 to 3.2 eV too high.", "Energies are from the Fermi level, and states are counted down to −17 eV. A shell may have gaps between its marks, so its centre is a mean and needn't be a level. Weight in a distant band can pull a mark far out, and the centre too.", "Densities of states are of both spins, and are converged to about 5%, except beside narrow peaks and in dips. Those at the Fermi level are averaged over about 0.1 eV, so beside a steep edge they take in its tail.", "The rest of the states lies in shells that aren't named, such as most elements' outer s, or in no orbital, as between the atoms. Most metals' empty p shells aren't projected on, so their neighbours' counts and shares take in part of that weight.", "The empty d shell of Ca is projected on for the shares, and not for the counts.", "The d shell of Ca is wide enough to take in part of the neighbours' states, so its weight at the Fermi level can be too high.", "These states are calculated without spin–orbit coupling, which would split In 5p."], "values": {"filled_shells": {"Zn 3d": {"electrons_per_atom": 10.0, "centre_eV": -7.42, "lower_mark_eV": -7.8, "upper_mark_eV": -7.1}, "In 5s": {"electrons_per_atom": 1.6, "centre_eV": -5.29, "lower_mark_eV": -7.1, "upper_mark_eV": -2.3}, "In 5p": {"electrons_per_atom": 3.2, "centre_eV": -1.6, "lower_mark_eV": -4.5, "upper_mark_eV": -0.4}}, "states_at_the_fermi_level_per_eV_per_atom": 0.46, "mean_states_per_eV_per_atom_in_ranges_from_the_fermi_level": {"−1.5 to 0 eV": 0.51, "−0.3 to 0 eV": 0.48, "0 to 0.3 eV": 0.45, "0 to 1.5 eV": 0.51}, "shares_at_the_fermi_level_percent": {"Ca 3d": 41, "In 5p": 25, "In 5s": 2, "the rest": 33}, "states_at_the_fermi_level_per_eV_per_atom_of_its_element": {"Ca 3d": 0.47, "Zn 3d": 0.006, "In 5s": 0.041, "In 5p": 0.57}}, "structure": {"cell": {"a": 4.433, "b": 14.193, "c": 3.824}, "sites": [["Ca", "4i", 0, 0.1248, 0], ["Zn", "4j", 0, 0.2962, 0.5], ["In", "2c", 0.5, 0, 0.5]], "relaxed_in": "r²SCAN", "starting_structure": "a calculated one from the Alexandria database"}, "ground_state": {"method": "r²SCAN", "program": "our DFT code", "energy_above_hull_meV_per_atom": 28, "magnetic_order": "none"}, "notes_on_the_results": {"notes": ["Within 1.5 eV of the Fermi level the density of states, per eV and atom and averaged over about 0.1 eV, is highest (0.69) at −0.75 eV. Within 1.5 eV of the Fermi level it is lowest (0.36) at −1.45 eV."]}, "run_times": {"this_property": ["Our DFT code, r²SCAN single point with density of states, 2 runs (5 atoms, 9×9×9 k-mesh, 4,352-point k-mesh for the density of states): 18 to 19 s each on 16 vCPUs (AMD EPYC).", "Of these, the runs added for the analysis of the shells (methods run: r²SCAN) used 5.1 vCPU-minutes.", "Of these, the runs added for the analysis of the Fermi level (methods run: r²SCAN) used 4.8 vCPU-minutes.", "A calculation may also rest on runs that weren't added for it."]}}